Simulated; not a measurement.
{"step": "cyclo[C(CH3)(O)CHCCHCH]* + O* → cyclo[C(CH3)(O)CHCCCH]* + OH*", "face": "Rh(100)", "about": "Part of a network of reactions for the thermal atomic layer deposition of Rh on itself. The slab was cut from the crystal at rev-vdW-DF2's lattice (a = 3.811 Å), and is 7.6 Å thick, with its lowest 60% of atoms held. In rev-vdW-DF2 its surface energy is 14% above that of the lowest face that was tried, (111). In rev-vdW-DF2's tests of this slab with Cl, CO and an adatom, a finer k-mesh than the energies' moved an energy of adsorption by up to 0.01 eV (0.6%), a wider cell (where the site was the same) by 0.007 eV (0.4%), and more held layers by 0.02 eV (1.1%), where the percentages are of those energies' mean size.", "method": "Plane-wave PAW DFT in our DFT code. rev-vdW-DF2 made the structures and vibrations, from starts that learned potentials proposed, and r²SCAN+rVV10, optB88-vdW and RPBE are single points on those structures. optB88-vdW is close kin to rev-vdW-DF2, so their agreement shows little, and RPBE has no dispersion, so it binds large fragments too weakly. A star marks what is adsorbed. Each fragment is alone in its cell on a clean face, where a film that grows is crowded and rough. Energies are electronic, with no zero-point energy unless they say so. The slab is Rh80, with its lowest 48 atoms held, in a cell of 1.16 nm² by 25 Å, with a dipole correction. Its k-mesh is 2×2 shifted for structures and 3×3 for energies, which are extrapolated from a Gaussian smearing of 0.2 eV. Each energy had a search for lower electronic states. rev-vdW-DF2's also tested for a magnet, and the other methods have spin only where it found one. Wavenumbers are with the slab held still, so by the reduced mass the stretch of a bond to one of its atoms is too low, by up to about half where that atom is much the lighter. Reactants and products are each at their lowest found, and apart, from runs that aren't among those timed here. Atoms count as bonded within 1.22 times the sum of their covalent radii plus 0.1 Å, and hollows of different stacking aren't told apart.", "search": "The learned potential PET-MAD began 18 scans and 40 guesses with the bonds half made, and refined the lowest, which it also tried at 24 other places. Another learned potential climbed from 32 copies of the lowest tops. DFT tried 1 of the lowest paths, and a lower one may exist. Moves between sites and conformers are taken to be faster than the step. One calculator jumped between all these structures, which is the likely cause of any warning on its trajectory's energy.", "known_errors": ["Against 15 barriers of small molecules on Ru, Rh, Ir and NiAl, derived from measurements (three are those of functionals that match molecular beams, one of them RPBE), the mean absolute error was 0.41 eV (46% of the mean size) in rev-vdW-DF2, 0.50 (55%) in r²SCAN+rVV10, 0.35 (39%) in optB88-vdW and 0.16 (18%) in RPBE. On average rev-vdW-DF2 put the 7 from the gas 0.56 eV (77%) too low, the 5 splittings on the surface 0.29 eV (31%) too low and the 3 recombinations 0.28 eV (22%) too high. In rev-vdW-DF2, 29 differences between them of over 0.2 eV (0.87 on average) were 58% off, and 86% had the right sign. So rev-vdW-DF2 missed our pass mark (0.2 eV and 25%, with differences under 50% off and 85% right in sign). RPBE met it. Trends between faces are barely tested. No measured case had a halogen, a precursor or a large ligand, or was on Mo or a silicide.", "A random 162 steps were searched again on PET-MAD alone, about three times as hard and from another seed. In rev-vdW-DF2 its top was over 0.1 eV lower (about 14% of a typical barrier) in 24, and that much higher in 11. Only 10 of the lower ones were converged saddles that lead to the products, and those were at most 0.5 eV lower.", "As a test of the program alone, VASP made r²SCAN+rVV10 single points on the same structures for 1099 steps of smaller fragments without spin. Its barriers differed from our DFT code's by a mean 0.004 eV (0.6% of their mean size), and by at most 0.03."], "outcome": "The top is a saddle that was converged on DFT's forces, with a negative curvature along its mode. DFT relaxations from its two sides gave the structures before and after it. Those could stop at 0.05 eV/Å, so either may be a shelf and no true minimum.", "top_above_the_reactants_eV": {"rev-vdW-DF2": 1.16, "r²SCAN+rVV10": 1.26, "optB88-vdW": 1.21, "RPBE": 1.2, "range": "0.10 eV, 8% of their mean size (0.10 eV without RPBE)"}, "reaction_energy_eV": {"rev-vdW-DF2": 0.09, "r²SCAN+rVV10": 0.09, "optB88-vdW": 0.09, "RPBE": 0.0, "range": "0.09 eV, of values near zero (0.00 eV without RPBE)", "signs": "too near zero to tell"}, "rates": {"about": "By transition-state theory, at kT/h over the highest in free energy of the top and the two sides, with no tunnelling, diffusion or count of equivalent paths. Where two fragments meet, a constant is per site, and is to be multiplied by both coverages. The adsorbate's atoms vibrate harmonically on a rigid slab, with imaginary modes and those under 50 cm⁻¹ raised to that, which understates the entropy of what is loosely bound.", "°C": [200, 300, 400], "forward": {"rev-vdW-DF2_zero_point_change_to_the_top_eV": -0.11, "rev-vdW-DF2_prefactor_over_the_top_at_300_°C_per_s": "3.5e+12", "log10_rate_constant_per_s": {"rev-vdW-DF2": [1.4, 3.4, 4.8], "r²SCAN+rVV10": [0.3, 2.4, 4.0], "optB88-vdW": [0.8, 2.9, 4.4], "RPBE": [0.9, 3.0, 4.4], "range": [1.1, 1.0, 0.8], "range_without_RPBE": [1.1, 1.0, 0.8]}}, "backward": {"rev-vdW-DF2_zero_point_change_to_the_top_eV": -0.14, "rev-vdW-DF2_prefactor_over_the_top_at_300_°C_per_s": "3.5e+12", "log10_rate_constant_per_s": {"rev-vdW-DF2": [2.6, 4.4, 5.6], "r²SCAN+rVV10": [1.5, 3.5, 4.8], "optB88-vdW": [2.1, 3.9, 5.2], "RPBE": [1.2, 3.2, 4.6], "range": [1.4, 1.2, 1.0], "range_without_RPBE": [1.1, 0.9, 0.8]}}}, "in_rev-vdW-DF2": {"apart": {"cyclo[C(CH3)(O)CHCCHCH]*": "O to 2 Rh; C to 1 Rh (×2); C to 2 Rh (×2)", "O*": "O to 4 Rh", "cyclo[C(CH3)(O)CHCCCH]*": "O to 2 Rh; C to 1 Rh (×2); C to 2 Rh (×2)", "OH*": "O to 2 Rh"}, "along_the_path": {"before": {"eV_against_the_top_on_the_structures_mesh": -1.05, "parting_C10–H11_Å": 1.11, "forming_H11–O14_Å": 3.0, "bonded": "O to 2 Rh (×2); C to 1 Rh (×2); C to 2 Rh (×2)"}, "top": {"eV_against_the_top_on_the_structures_mesh": 0.0, "parting_C10–H11_Å": 1.38, "forming_H11–O14_Å": 1.38, "bonded": "O to 2 Rh (×2); C to 1 Rh (×2); C to 2 Rh (×2)"}, "after": {"eV_against_the_top_on_the_structures_mesh": -1.02, "parting_C10–H11_Å": 2.63, "forming_H11–O14_Å": 0.98, "bonded": "O to 2 Rh (×2); C to 1 Rh (×2); C to 2 Rh (×2)"}}, "at_the_top": {"bonds_to_the_slab_Å": {"O6–Rh(s)": [2.1, 2.15], "C7–Rh(s)": [2.08], "C9–Rh(s)": [2.05, 2.2], "C10–Rh(s)": [2.1, 2.22], "C12–Rh(s)": [2.11], "O14–Rh(s)": [1.97, 2.0]}, "own_bonds_Å": {"C1–C5": 1.52, "C5–O6": 1.49, "C5–C7": 1.54, "C7–C9": 1.46, "C9–C10": 1.48, "C10–H11": 1.38, "C5–C12": 1.53, "C10–C12": 1.45}, "bader_charge_e": -1.43, "bader_charges_e": {"C1": 0.03, "C5": 0.43, "O6": -0.88, "C7": -0.1, "C9": -0.18, "C10": -0.35, "C12": -0.09, "O14": -0.83}, "work_function_eV": {"clean": 5.37, "with_it": 4.9}, "d_band_centre_of_the_bonded_atoms_when_clean_eV": -1.69, "largest_move_of_a_slab_atom_Å": 0.19, "wavenumbers_cm-1": "1579i 135 155 182 220 236 276 311 347 366 399 432 456 489 495 578 611 620 746 751 787 829 854 908 932 1016 1054 1067 1102 1139 1152 1218 1273 1299 1347 1424 1433 2943 3015 3024 3050 3077", "structure_Å": "C1 0.00 0.00 3.88; H2 0.84 0.67 4.13; H3 -0.94 0.52 4.09; H4 0.06 -0.90 4.52; C5 0.06 -0.39 2.41; O6 0.00 0.89 1.66; C7 -1.04 -1.40 2.02; H8 -2.00 -1.39 2.54; C9 -0.43 -2.62 1.48; C10 1.04 -2.49 1.57; H11 2.33 -2.99 1.59; C12 1.33 -1.15 2.04; H13 2.28 -0.87 2.51; O14 3.69 -2.75 1.45; Rh(s) -1.33 1.33 0.10; Rh(s) 1.41 1.38 0.11; Rh(s) -1.32 -1.30 -0.04; Rh(s) -1.24 -3.97 0.17; Rh(s) 1.41 -1.21 -0.06; Rh(s) 1.41 -4.09 0.07; Rh(s) 4.09 -1.34 0.10; Rh(s) 4.13 -4.10 0.09"}}, "run_times": ["a search for a fragment's poses with the learned potential PET-MAD (93 atoms): 578 s on 16 vCPUs (AMD EPYC).", "a search for a step's saddles with the learned potential PET-MAD (94 atoms): 1,523 s on 16 vCPUs (Intel Xeon).", "rev-vdW-DF2 search for a saddle and its ends in our DFT code, with the learned potential PET-MAD choosing the steps (94 atoms): 524 s on 16 vCPUs (Intel Xeon).", "rev-vdW-DF2 relaxation of a slab in our DFT code (80 atoms): 67 s on 16 vCPUs (Intel Xeon).", "rev-vdW-DF2 single point on a slab in our DFT code, with a search for lower electronic states, 3 runs (80 to 94 atoms): 36 to 597 s each on 16 vCPUs (AMD EPYC).", "r²SCAN+rVV10 single point on a slab in our DFT code, with a search for lower electronic states, 2 runs (80 to 94 atoms): 157 to 319 s each on 16 vCPUs (AMD EPYC).", "optB88-vdW single point on a slab in our DFT code, with a search for lower electronic states, 2 runs (80 to 94 atoms): 74 to 129 s each on 16 vCPUs (AMD EPYC, Intel Xeon).", "RPBE single point on a slab in our DFT code, with a search for lower electronic states, 2 runs (80 to 94 atoms): 69 to 153 s each on 16 vCPUs (AMD EPYC, Intel Xeon).", "searches for saddles and their ends with a learned potential, and not DFT (94 atoms): 17 s on one shared H100.", "rev-vdW-DF2 force constants of an adsorbate by finite differences in our DFT code, 3 runs (94 atoms): 629 to 867 s each on 16 vCPUs (AMD EPYC)."]}